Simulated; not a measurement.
{"formula": "CuAlP2Se6", "space_group": "R3", "property": "surface energy and band edges", "of": {"face": "(0 0 0 1)", "terminations": ["3 Se, with Cu at 0.45 Å beneath it as cut", "3 Se, with P at 0.55 Å beneath it as cut"]}, "method": {"name": "r²SCAN+rVV10 on a slab", "program": "dft"}, "notes": ["The cut breaks no bond between nearest neighbours.", "The slab's two sides differ, so its energy and stress are their means, and any pair of numbers is in the order of the terminations.", "The slab is bare and stoichiometric. A learned potential (PET-OMat) chose its cut.", "The remaining notes are on the crystal's structure and ground state.", "r²SCAN+rVV10 puts Cu's and Ag's filled d levels too high, so such a compound's gap is typically 0.6 to 1.1 eV too narrow, and can close."], "caution": "Some of these results are doubtful; see the notes after them.", "structure": {"cell": {"a": 6.299, "c": 20.07}, "sites": [["Cu", "3a", 0, 0, 0], ["Al", "3a", 0, 0, 0.4033], ["P", "3a", 0, 0, 0.6747], ["P", "3a", 0, 0, 0.7848], ["Se", "9b", 0.0105, 0.3477, 0.1454], ["Se", "9b", 0.0252, 0.6497, 0.9774]], "relaxed_in": "r²SCAN+rVV10", "starting_structure": "a calculated one from the Materials Project", "slab": {"atoms": 30, "thickness_A": 20.1, "surface_cell": {"a": 6.3, "b": 6.3, "gamma": 120.0}}}, "values": {"mean_surface_energy_J_per_m2": null, "ionisation_energy_eV": null, "electron_affinity_eV": null}, "ground_state": {"method": "r²SCAN+rVV10", "program": "dft", "energy_above_hull_meV_per_atom": 0, "magnetic_order": "none"}, "notes_on_the_results": {"notes": ["As cut, the slab has an electric field inside, from a polar cut or from charge that passes between its sides, and it wasn't relaxed. Another termination of this face needn't have one. Such a field tilts a slab's levels, and makes its energy depend on its thickness. So its figures are unreliable, and none is given as a value.", "The remaining notes are on the crystal's structure and ground state.", "The crystal's relaxation moved far from the starting structure."], "on_the_method": {"known_error": "None applies, since it gives no value."}}, "run_times": {"this_property": ["The learned potential PET-OMat, first guess at the structure, which DFT may not use (10 atoms): 8 s on 4 vCPUs (Intel Xeon).", "The learned potential PET-OMat, screening and relaxations of candidate slabs (at most 128 atoms, 13 faces): 3.2 min on 16 vCPUs (Intel Xeon).", "r²SCAN+rVV10 single point (30 atoms, 16 k-points, cell with vacuum): 16 s on 16 vCPUs (AMD EPYC).", "r²SCAN+rVV10 single point (10 atoms, 4×4×4 k-mesh): 9 s on 4 vCPUs (AMD EPYC).", "r²SCAN+rVV10 single point with band energies, 2 runs (10 atoms, bands at 1 k-point): 8 s (36 k-points) and 8 s (50 k-points) on 4 vCPUs (AMD EPYC).", "HSE06 single point with band energies (10 atoms, 50 k-points, bands at 3 k-points): 40 s on 16 vCPUs (AMD EPYC).", "Together these used 69 vCPU-minutes."]}}